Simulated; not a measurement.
{"formula": "Sn", "space_group": "I4_1/amd", "property": "electron–phonon coupling and superconductivity", "method": {"name": "Harmonic phonons and their coupling to the electrons by linear response in r²SCAN, without spin–orbit coupling, and then the isotropic Eliashberg equations, with an assumed μ* of 0.13, the conventional value (arXiv:cond-mat/9604124), which we take at the phonons' root mean square energy", "program": "dft", "known_error": "In our tests on 39 superconductors it gave 0.3 to 5.5 times the measured transition temperature, and typically 1.3 times, on 20 its λ was typically 1.5 times the value inferred from experiment, and a few metals that hardly superconduct, or don't, got transitions of up to 12 K."}, "notes": ["The mesh of phonons stands for a supercell 15 Å wide. The electrons' smearing of 0.4 eV, with which the phonons were calculated, can hide a weak charge-density wave.", "Our own script gets the gap at 0 K, which is Δ and not 2Δ, from the isotropic transition by Mitrović's fit, the coherence length from that gap, and the penetration depth from λ and the plasma energy, as means over directions for a crystal without defects.", "The remaining notes are on the crystal's structure and ground state.", "A real form can lie above another if it is made at high pressure or temperature. DFT can also misrank two forms, as r²SCAN puts rutile above anatase, and hcp Co above bcc.", "r²SCAN puts grey tin, the reference for Sn, about 0.1 eV per atom too far below white tin, the metal (against the real difference in Mehl et al., arXiv:2010.07168). So a metal's formation energy can be about 0.1 eV too high for each Sn atom, as our fit to measured intermetallics also finds, with a wide scatter. That changes its energy above the hull only where elemental Sn is a competing phase."], "caution": "The crystal's structure or ground state is in some doubt; see the notes after the results.", "structure": {"origin_choice": 2, "cell": {"a": 5.881, "c": 3.19}, "sites": [["Sn", "4a", 0, 0.75, 0.125]], "relaxed_in": "r²SCAN", "starting_structure": "a measured one from the Crystallography Open Database"}, "values": {"electron_phonon_coupling_lambda": 0.78, "three_lowest_branches_share_of_lambda_percent": 61, "most_strongly_coupled_share_of_the_zone_that_gives_half_of_lambda_percent": 39, "superconducting_temperature_K": 3.3, "superconducting_temperature_at_other_mu_star_K": {"0.10": 4.3, "0.16": 2.5}, "superconducting_temperature_anisotropic_K": 3.6, "superconducting_temperature_by_mcmillans_formula_K": 3.6, "superconducting_temperature_by_allen_and_dynes_formula_K": 3.7, "superconducting_gap_meV": 0.53, "gap_spread_percent": 54, "london_penetration_depth_nm": 29, "coherence_length_nm": 310, "sommerfeld_coefficient_with_phonon_enhancement_mJ_per_K2_per_mol_of_formula_units": 1.8, "states_of_both_spins_at_fermi_level_per_eV_per_atom": 0.44, "plasma_energy_eV": 9.1, "root_mean_square_fermi_speed_1e6_m_per_s": 1.4, "coupling_weighted_logarithmic_mean_phonon_energy_meV": 8.7, "coupling_weighted_root_mean_square_phonon_energy_meV": 10, "lambda_times_mean_square_phonon_energy_meV2": 82, "phonon_energy_below_which_half_of_lambda_lies_meV": 9.4, "highest_phonon_energy_meV": 17}, "measured": ["The measured resistivity is 13.08 μΩ cm, along c, at 273 K, on a single crystal (assessed by Hall, NBS Technical Note 365, 1968).", "The measured resistivity is 9.01 μΩ cm, in the basal plane, at 273 K, on a single crystal (assessed by Hall, NBS Technical Note 365, 1968).", "The measured electron–phonon coupling is 0.72 (quoted by Talantsev, arXiv:2212.02396, 2022).", "The measured superconducting critical temperature is 3.72 K (quoted by Deakin et al., arXiv:cond-mat/0208313, 2002).", "The measured Sommerfeld coefficient is 1.78 mJ/K² per mole of formula units, from the heat capacity (quoted by Wikipedia).", "A measured resistivity includes scattering by defects, and in a magnet by spins.", "The coupling isn't measured directly. It is fitted to a tunnelling spectrum, or worked out from the critical temperature with an assumed Coulomb repulsion.", "A measured coefficient includes the enhancement of the electrons' mass by phonons and by spin fluctuations.", "Measured: Sommerfeld coefficient 1.78 mJ/(K²·mol of atoms) (β (white)).", "Measured: Sommerfeld coefficient 1.84 mJ/(K²·mol of atoms) (low-temperature specific heat).", "Measured: electron–phonon coupling constant 0.7.", "Measured: electron–phonon coupling constant 0.69 (by McMillan's formula, from measured Tc with mu*=0.1 and mean phonon frequency 110 K).", "Measured: electron–phonon coupling constant 0.6 (by McMillan's formula).", "Measured: superconducting temperature 3.73 K (bulk).", "Measured: superconducting temperature 3.7 K (bulk)."], "ground_state": {"method": "r²SCAN", "program": "dft", "energy_above_hull_meV_per_atom": 126, "magnetic_order": "none"}, "notes_on_the_results": {"notes": ["The anisotropic transition temperature is from equations that let the gap vary over the Fermi surface, and follow the density of states away from the Fermi level. At a quarter of that temperature, the middle 90% of the states at the Fermi level have gaps of 0.41 to 0.70 meV, a spread of 54% of their mean.", "With an eighth of the points on the mesh for the Fermi surface, λ comes out 2% lower, and the transition 0.1 K lower. The full mesh's density of states is within 3% of the converged one. A narrower mesh of phonons, which stands for a supercell 12 Å wide, gave a λ that differs by under 1%. Plainly interpolated, some phonons would be imaginary, and only their correction on a finer mesh of k-points makes them real, so λ is rougher than usual.", "The remaining notes are on the crystal's structure and ground state.", "Another structure of this formula, a measured one (COD 9008568) in space group Fd-3m, lies 126 meV per atom below the crystal."]}, "run_times": {"this_property": ["r²SCAN single point (2 atoms, 160 k-points): 2 s on 4 vCPUs (Intel Xeon).", "r²SCAN relaxation, 2 runs (2 atoms): 17 s (2,048 k-points, 5 steps) and 53 s (3,993 k-points, 6 steps) on 4 vCPUs.", "r²SCAN DFPT electron–phonon coupling with its ground state, Boltzmann resistivity and Eliashberg equations, 2 runs (2 atoms): 11 min (648 k-points, 24-point q-mesh, 17,496-point fine k- and q-mesh) and 27 min (1,215 k-points, 45-point q-mesh, 23,040-point fine k- and q-mesh) on 16 vCPUs (AMD EPYC).", "Together these used 10 vCPU-hours."]}}